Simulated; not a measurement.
{"conductor": "W (bcc)", "boundary": "Σ11 (332)[1-10] symmetric tilt boundary", "disorientation_deg": 50.5, "series": ["The resistance of grain boundaries in W (bcc): symmetric tilt about [1-10]", "The resistance of grain boundaries in W (bcc): the misorientation of the (113) twin, on other planes through [1-10]", "The resistance of the Σ11 (332)[1-10] symmetric tilt boundary in cubic conductors"], "method": "Landauer transmission at zero bias between two semi-infinite perfect crystals, from plane-wave PAW DFT in our DFT code, in r²SCAN, PBEsol, LAK (the meta-GGA of Lebeda, Aschebrock and Kümmel) and PBEsol+SOC (with spin–orbit coupling), all on one structure. The junction's potential comes from a slab of 72 atoms, with about 15 Å or more of each crystal, k-points that span 38 Å or more, a Gaussian smearing of 0.1 eV and no search for lower electronic states. The program then solved that slab again with Fermi–Dirac occupations at 300 K, on k-points that it chose for an error of 1% in the resistance (200 inequivalent ones in r²SCAN, where the table of runs counts the first run's). Each crystal's potential comes from a bulk run of its own. The plane waves fade out smoothly around 330 eV in r²SCAN, 330 eV in PBEsol, 570 eV in LAK and 330 eV in PBEsol+SOC. The conductance per area, G, is averaged over the electrons' energies at 300 K, with the atoms at rest, and is summed over 1,600 inequivalent k-points in r²SCAN, which the program refined. With G₁ and G₂ the perfect crystals' ballistic conductances, the specific resistance is 1/G − (1/G₁ + 1/G₂)/2, a formula that takes the arriving electrons' directions to be randomised. 1 fΩ m² is 10⁻¹⁵ Ω m².", "structure_found_by": "The clean boundary is flat, ordered and at 0 K. 6,143 trials on interatomic potentials, ranked by the learned potential PET-MAD, proposed its forms. r²SCAN relaxed the best in a periodic bicrystal, whose boundaries are about 13 Å apart, and this is the lowest that ended soundly, or the simplest that ties with it. It was then set between two perfect crystals at r²SCAN's lattice, which were held at the offset of that bicrystal's grains, and r²SCAN relaxed the 19 Å between them again, in a slab with about 7 Å or more of each.", "tests": "On 15 ordered grain boundaries in 11 conductors, 25 Å of each crystal in the slab changed the resistance by at most 0.5%. Relaxing a region about 10 Å thicker around each of those boundaries changed its resistance by at most 2%. As a second code, SIESTA with TBtrans repeated 200 of our smaller ordered boundaries in PBEsol, on the same structures and by the same formula. Of those, 95 had a guest, and 183 were drawn at random. It gave no result on 2 more. Our DFT code's whole resistance differed from SIESTA's by a median 1.3%, and by at most 20%.", "lab_check": "This method missed its lab check. As a share of what measured polycrystals show for each boundary crossed, which is itself uncertain by up to twofold, the median resistance of clean coincidence boundaries was about 90% in Al, 20% in Cu and 20% in Ni. Against less certain measurements it was about 50% in Au and 80% in Mo. Aluminium's coherent twin resisted 9 times as much as in its one measurement, in each of two programs. Earlier studies by this method missed too, as real boundaries in bulk metals resisted more than the calculated ones.", "doubts": ["Some of these results are doubtful; see the notes after them."], "results": {"r²SCAN": {"specific_resistance_fOhm_m2": 1.74, "conductance_per_fOhm_m2": 0.3414, "perfect_crystal's_ballistic_conductance_per_fOhm_m2": 0.839, "percent_of_channels_reflected": 59.3, "program's_estimate_of_the_k_sum's_error_in_the_conductance_percent": 0.7}, "PBEsol": {"specific_resistance_fOhm_m2": 1.53, "conductance_per_fOhm_m2": 0.3833, "perfect_crystal's_ballistic_conductance_per_fOhm_m2": 0.925, "percent_of_channels_reflected": 58.6, "program's_estimate_of_the_k_sum's_error_in_the_conductance_percent": 0.7}, "LAK": {"specific_resistance_fOhm_m2": 2.24, "conductance_per_fOhm_m2": 0.2772, "perfect_crystal's_ballistic_conductance_per_fOhm_m2": 0.731, "percent_of_channels_reflected": 62.1, "program's_estimate_of_the_k_sum's_error_in_the_conductance_percent": 0.6}, "PBEsol+SOC": {"specific_resistance_fOhm_m2": 1.96, "conductance_per_fOhm_m2": 0.3101, "perfect_crystal's_ballistic_conductance_per_fOhm_m2": 0.788, "percent_of_channels_reflected": 60.6, "program's_estimate_of_the_k_sum's_error_in_the_conductance_percent": 0.8}}, "range_across_methods_as_percent_of_their_mean": 38.2, "resistivity_that_one_such_boundary_across_a_line_every_10_nm_would_add_uOhm_cm": {"r²SCAN": 17.4, "PBEsol": 15.3, "LAK": 22.4, "PBEsol+SOC": 19.6}, "copper_calculated_likewise": {"boundary": "Σ5 (210)[001] symmetric tilt boundary", "specific_resistance_fOhm_m2": {"r²SCAN": 0.142, "PBEsol": 0.14, "LAK": 0.146}, "this_boundary's_over_that": {"r²SCAN": 12, "PBEsol": 11, "LAK": 15}}, "the_boundary": {"about": "In r²SCAN, for the clean boundary in the periodic bicrystal. A bond joins atoms within 3.83 Å. An atom is disturbed if its neighbours lie, as a root mean square, over a tenth of the shortest bond from their places in either grain.", "lattice_constants_A": [3.169, 3.169, 3.169], "energy_J_m2": 2.578, "excess_volume_A3_per_A2": 0.26, "repeat's_area_A2": 23.6, "the_boundary's_plane_is": "no mirror or glide plane", "disturbed_atoms_per_nm2": 25.5, "net_bonds_missing_per_nm2": 8.5, "shortest_distances_A": {"bicrystal": {"W–W": 2.57}, "bulk": {"W–W": 2.74}}}, "its_electrons": {"method": "r²SCAN", "percent_reflected_at_0.15_eV_below_the_Fermi_level_at_it_and_0.15_eV_above": [58, 59, 61], "least_and_most_Bader_charge_e": {"between_the_crystals": {"W": [-0.09, 0.07]}, "in_the_lower_crystal": {"W": 0.01}}}, "structure": {"repeat_in_the_plane_A": [[4.4816, 0.0, 0.0], [0.0, 5.2552, 0.0]], "lower_crystal": {"fills_the_heights_below_A": 3.509, "vectors_A": [[-4.4816, 0.0, 0.0], [0.0, -5.2552, 0.0], [2.2408, -1.4332, 0.6756]], "atoms_A": [["W", 2.39, 3.941, 6.549]]}, "atoms_between_A": [["W", 2.391, 4.414, 3.848], ["W", 0.151, 2.987, 4.527], ["W", 2.393, 1.553, 5.198], ["W", 0.152, 0.122, 5.867], ["W", 2.395, 3.943, 6.551], ["W", 0.156, 2.512, 7.22], ["W", 2.393, 1.077, 7.906], ["W", 0.155, 4.895, 8.559], ["W", 2.398, 3.468, 9.273], ["W", 0.147, 2.033, 9.905], ["W", 2.398, 0.599, 10.634], ["W", 0.165, 4.414, 11.19], ["W", 2.351, 2.966, 12.093], ["W", 0.117, 1.551, 12.459], ["W", 4.365, 4.178, 13.737], ["W", 2.131, 0.338, 14.103], ["W", 4.317, 1.786, 15.006], ["W", 2.084, 3.227, 15.562], ["W", 4.335, 4.661, 16.291], ["W", 2.084, 0.84, 16.923], ["W", 4.327, 2.267, 17.637], ["W", 2.088, 3.705, 18.29], ["W", 4.326, 5.14, 18.976], ["W", 2.087, 1.315, 19.645], ["W", 4.33, 2.75, 20.329], ["W", 2.089, 4.181, 20.998], ["W", 4.331, 0.359, 21.669], ["W", 2.091, 1.786, 22.348]], "upper_crystal": {"fills_the_heights_above_A": 22.687, "vectors_A": [[4.4816, 0.0, 0.0], [0.0, 5.2552, 0.0], [-2.2408, 1.4332, 0.6756]], "atoms_A": [["W", 2.092, 1.314, 19.647]]}}, "notes_on_the_results": {"doubts": ["In the transmission's longer slab r²SCAN leaves a force of 0.16 eV/Å on a relaxed atom."]}, "run_times": ["r²SCAN relaxation between two leads, in our DFT code (48 atoms): 63 s on 16 vCPUs (AMD EPYC).", "r²SCAN transmission in our DFT code (72 atoms): 1,769 s on 32 vCPUs (AMD EPYC).", "PBEsol transmission in our DFT code (72 atoms): 1,360 s on 32 vCPUs (AMD EPYC).", "LAK transmission in our DFT code (72 atoms): 11,222 s on 32 vCPUs (AMD EPYC).", "PBEsol+SOC transmission in our DFT code (72 atoms): 619 s on one H200."]}